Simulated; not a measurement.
{"formula": "Nb14VRu", "space_group": "P4/mmm", "property": "magnetic ground state among collinear orders", "method": {"name": "r²SCAN", "program": "dft", "known_error": "On metals of V to Ni other than oxides and halides in our tests, it told rightly whether a magnet has a net moment or is an antiferromagnet in 82 of 96, made strong magnets' net moments 14% too large on average, and gave moments to 13 of 22 that have no magnetic order. Its competing phases and elements may have used any of our builds. Put on one zero, their energies agreed within 0.13 meV per atom in nine of ten, but about one magnetic run in fifty ended in another state."}, "notes": ["The moments are spins alone, and a site's is that within a sphere whose radius is about 0.4 of its atom's shortest bond.", "A label such as Nb5 counts that element's sites, in the structure's order.", "Plain r²SCAN's moments in the antiferromagnetic metals that we tested were about right where the measured ones are large, but 1 to 2 μB too high where those are about 2 μB or less. Plain r²SCAN also gives moments, small or large, to many metals that have no magnetic order."], "caution": "Some of these results are doubtful; see the notes after them.", "structure": {"cell": {"a": 6.526, "c": 6.551}, "sites": [["Nb", "1a", 0, 0, 0], ["Nb", "1c", 0.5, 0.5, 0], ["Nb", "2e", 0, 0.5, 0.5], ["Nb", "2f", 0, 0.5, 0], ["Nb", "8r", 0.2517, 0.2517, 0.2549], ["V", "1b", 0, 0, 0.5], ["Ru", "1d", 0.5, 0.5, 0.5]], "relaxed_in": "r²SCAN", "starting_structure": "a calculated one from the Alexandria database"}, "values": {"magnetic_order": "antiferromagnetic", "kind_of_order_is_decided_in_this_method": true, "net_moment_μB_per_formula_unit": 0.0, "site_moments_μB": {"Nb5": [0.09, -0.09], "V": [1.56, -1.56]}, "list_of_orders": [{"order": "the ground state's order (spins opposed in all of the V–V pairs at 6.53 Å and all at 6.55 Å)", "energy_meV_per_magnetic_atom": -59}, {"order": "spins opposed in half of the V–V pairs at 6.53 Å and all at 6.55 Å", "energy_meV_per_magnetic_atom": -31}, {"order": "spins opposed in all of the V–V pairs at 6.53 Å and none at 6.55 Å", "energy_meV_per_magnetic_atom": -25}, {"order": "spins opposed in half of the V–V pairs at 6.53 Å and none at 6.55 Å", "energy_meV_per_magnetic_atom": -13.5}, {"order": "parallel spins", "energy_meV_per_magnetic_atom": 0}]}, "ground_state": {"method": "r²SCAN", "program": "dft", "energy_above_hull_meV_per_atom": 17}, "notes_on_the_results": {"notes": ["By their coarse meshes of k-points, the list's energies can be several meV off.", "Spins are opposed in all of the V–V pairs at 6.53 Å and in all at 6.55 Å. The spins form alternating (111) layers, 3.8 Å apart.", "This is the lowest state found from seven collinear starts. The list's distances and energies, per V, are from rougher runs with fewer k-points, on the structure relaxed from parallel spins. With the two compared states relaxed and with the full k-points, this state lies 65 meV per V below parallel spins. The list leaves out further states, from −1.6 up."]}}